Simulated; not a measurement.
{"formula": "Ba3Sc2Sb4", "space_group": "C2/m", "property": "spin–orbit splittings at the band edges", "method": {"name": "r²SCAN with spin–orbit coupling", "program": "dft", "known_error": "In our tests on 11 semiconductors with no atom heavier than tellurium, r²SCAN's split-off energies were typically 5% under the measured ones (in Carrier and Wei, arXiv:cond-mat/0403409), while its gaps are usually too narrow, and its spin splittings have had only one test against measurement (Sakano et al., arXiv:1205.3005)."}, "notes": ["The bands, and so the gap, were made self-consistent with spin–orbit coupling, with no atom moved.", "The crystal has an inversion, which with time reversal keeps every level twofold, so no band's spins are split.", "Coordinates of k are in the reciprocal axes of the conventional cell."], "caution": "The crystal's structure or ground state is in some doubt; see the notes after the results.", "structure": {"cell": {"a": 18.062, "b": 4.738, "c": 8.402, "beta": 111.35}, "sites": [["Ba", "2a", 0, 0, 0], ["Ba", "4i", 0.1241, 0, 0.5438], ["Sc", "4i", 0.3262, 0, 0.017], ["Sb", "4i", 0.2174, 0, 0.2008], ["Sb", "4i", 0.4752, 0, 0.2705]], "relaxed_in": "r²SCAN+rVV10", "starting_structure": "a calculated one from the Alexandria database"}, "values": {"r²SCAN_gap_without_the_coupling_eV": 0.12, "r²SCAN_gap_with_the_coupling_eV": 0.11, "valence_top_at": "near k = (1, 0.11, 0)", "conduction_bottom_at": "near k = (0, 0.33, 0.5)", "valence_spin_splitting_meV": 0, "valence_spin_splitting_coefficient_α_eV_Å": 0, "conduction_spin_splitting_meV": 0, "conduction_spin_splitting_coefficient_α_eV_Å": 0}, "ground_state": {"method": "r²SCAN+rVV10", "program": "dft", "energy_above_hull_meV_per_atom": 74, "magnetic_order": "none"}, "notes_on_the_results": {"notes": ["Without the coupling, neither edge is a threefold level that lies clear of the other bands, so no split-off energy is given.", "The remaining notes are on the crystal's structure and ground state.", "In r²SCAN+rVV10, a gap as narrow as this crystal's is often half the real one, or less."]}, "run_times": {"this_property": ["r²SCAN single point, 2 runs (9 atoms): 8 s (24 k-points) and 18 s (135 k-points) on 4 vCPUs (AMD EPYC).", "r²SCAN single point with band energies (9 atoms, 80 k-points, bands at 114 k-points): 14 s on 16 vCPUs (AMD EPYC).", "r²SCAN single point with band energies, 2 runs (9 atoms, 80 k-points): 17 s (bands at 15 k-points) and 24 s (bands at 37 k-points) on 4 vCPUs (AMD EPYC).", "r²SCAN+SOC single point with band energies (9 atoms, 48 k-points, with a search for the band edges over many further k-points): 22 s on 16 vCPUs (AMD EPYC).", "Together these used 14 vCPU-minutes."]}}